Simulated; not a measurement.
{"formula": "Ca5(PO4)3", "space_group": "P6_3/m", "property": "plasma frequency and Fermi velocity", "method": {"name": "r²SCAN", "program": "The DFT code and BoltzTraP2 26.3.1", "known_error": "In our tests on 28 metals, its plasma frequencies missed the measured ones by 13% in the median and were mostly too high, most of all in the magnets Fe and FeSn, at 1.7 and 2.6 times the measured."}, "notes": ["The sums over the Fermi surface are at 300 K, without spin–orbit coupling. The plasma frequency is Drude's, unscreened. All electrons are taken to have one mean free path λ, which isn't calculated. Correlations that make electrons heavier are left out."], "caution": "Some of these results are doubtful; see the notes after them.", "structure": {"cell": {"a": 9.514, "c": 6.766}, "sites": [["Ca", "4f", "1/3", "2/3", 0.0024], ["Ca", "6h", -0.0023, 0.2499, 0.25], ["P", "6h", 0.4035, 0.3718, 0.25], ["O", "6h", 0.1522, 0.6631, 0.25], ["O", "6h", 0.5344, 0.1259, 0.25], ["O", "12i", 0.0869, 0.3474, 0.567]], "relaxed_in": "r²SCAN", "starting_structure": "a calculated one from the Materials Project"}, "values": {"plasma_frequency_eV": 1.18, "rms_fermi_velocity_1e5_m_per_s": 4.1, "resistivity_times_mean_free_path_1e-16_ohm_m2": 149, "lowest_plasma_frequency_eV": 0.15, "highest_plasma_frequency_eV": 2.03, "resistivity_times_mean_free_path_along_best_axis_1e-16_ohm_m2": 50.1, "resistivity_times_mean_free_path_along_worst_axis_1e-16_ohm_m2": null}, "ground_state": {"method": "r²SCAN", "program": "dft", "energy_above_hull_meV_per_atom": 39, "magnetic_order": "none"}, "notes_on_the_results": {"notes": ["The plasma frequency is 0.15 eV in the ab plane and 2.03 along c, with a root mean square of 1.18. On their own k-mesh, these sums have 0.042 states per eV and atom at the Fermi level.", "The resistivity times λ is 8700 × 10⁻¹⁶ Ω m² in the ab plane and 50.1 along c, with a harmonic mean of 149. A product of over 999 isn't given as a value, since it is only rough, and the k-mesh's noise can make it far too low.", "A plasma frequency under 0.2 eV may be mostly the k-mesh's noise.", "A check of the slopes at some points suggests that the interpolation makes the plasma frequency about 4% too high.", "Its free electrons move almost only along one direction. Such a metal often opens a gap by a Peierls distortion, which needs a larger cell or less symmetry than the relaxation allows.", "The remaining notes are on the crystal's structure and ground state.", "The ground state's Fermi level lies about 0.8 eV above a gap of about 3.8 eV, with 2 electrons between them for every 40 atoms."]}, "run_times": {"this_property": ["r²SCAN single point with band energies, 18 runs (40 atoms, 96 k-points): from 14 s (bands at 20 k-points) to 12 min (bands at 5,016 k-points) on 16 vCPUs (AMD EPYC), summing to 71 min.", "BoltzTraP2, band interpolation and Boltzmann transport, 6 runs (40 atoms, 2 bands): from 2 s (54 irreducible k-points) to 40 s (2,460 irreducible k-points) on 4 vCPUs (Intel Xeon), summing to 57 s.", "BoltzTraP2, band interpolation and Boltzmann transport, 2 runs (40 atoms, 2 bands): 3.4 min (7,140 irreducible k-points) and 18 min (15,048 irreducible k-points) on 32 vCPUs.", "Together these used 30 vCPU-hours."]}}